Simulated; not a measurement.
{"formula": "KBaPO4", "space_group": "Pnma", "property": "Seebeck coefficient against doping and temperature", "of": {"carriers": "electrons"}, "method": {"name": "Boltzmann equation at a constant relaxation time, on r²SCAN's bands with spin–orbit coupling", "program": "The DFT code and BoltzTraP2 26.3.1", "known_error": "In our only tests with gaps over 1 eV in r²SCAN, on three oxides and TiCoSb, whose gaps reach 2.2 eV, it fell short of all 14 measured coefficients, typically by a third. Our checks add no k-points between the lines that a note describes, so a value can occasionally be off by several times what they show, above all where many bands cross near an edge, as in a supercell."}, "notes": ["Each mass is that of one parabolic band with as many electrons and the same conductivity or Seebeck coefficient.", "The values without an axis are for grains of all orientations side by side.", "While one sign of carrier conducts, the coefficient depends on how the relaxation time changes with energy, and not on its length. The second set of values has scattering in proportion to the density of states, which in doped crystals missed measurements by more, nearly always falling short, and sometimes had the wrong sign.", "The highest power factor is sought among the dopings of 10¹⁷ to 10²¹ per cm³ that give the coefficient the carriers' own sign, and leave the Fermi level within 0.5 eV of the gap.", "Doping only moves the Fermi level in the static crystal's bands, which is crude at 10²¹ per cm³. Phonon drag and polarons are left out, and whether the crystal can be so doped or so heated isn't calculated.", "The remaining notes are on the crystal's structure and ground state.", "The gap in r²SCAN is typically 20 to 30% too narrow, by our tests."], "structure": {"cell": {"a": 7.713, "b": 5.661, "c": 10.004}, "sites": [["K", "4c", 0.1606, 0.25, 0.0853], ["Ba", "4c", 0.4902, 0.25, 0.8062], ["P", "4c", 0.2362, 0.25, 0.4178], ["O", "4c", 0.0354, 0.25, 0.4152], ["O", "4c", 0.3016, 0.25, 0.5645], ["O", "8d", 0.1966, 0.5261, 0.8467]], "relaxed_in": "r²SCAN", "starting_structure": "a measured one from the Crystallography Open Database"}, "values": {"net_doping_per_cm3": [1e+18, 1e+19, 1e+20, 1e+21], "seebeck_coefficient_microvolt_per_K": {"300 K": [-402, -211, -68, null], "600 K": [-492, -297, -123, null], "900 K": [-546, -349, -165, null]}, "seebeck_coefficient_with_scattering_by_density_of_states_microvolt_per_K": {"300 K": [-357, -170, -43, null], "600 K": [-444, -250, -85, null], "900 K": [-495, -298, -119, null]}, "seebeck_coefficient_by_axis_microvolt_per_K": {"a": {"300 K": [-401, -210, -66, null], "600 K": [-490, -294, -120, null], "900 K": [-542, -346, -162, null]}, "b": {"300 K": [-402, -212, -69, null], "600 K": [-494, -298, -125, null], "900 K": [-548, -352, -168, null]}, "c": {"300 K": [-402, null, -67, null], "600 K": [-492, -297, -123, null], "900 K": [-546, -349, -165, null]}}, "conductivity_over_relaxation_time_1e18_per_ohm_m_s": {"300 K": [0.057, 0.56, 5.4, null], "600 K": [0.055, 0.54, 5.2, null], "900 K": [0.053, 0.52, 5.1, null]}, "conductivity_over_relaxation_time_by_axis_1e18_per_ohm_m_s": {"a": {"300 K": [0.05, 0.5, 4.7, null], "600 K": [0.048, 0.48, 4.5, null], "900 K": [0.046, 0.46, 4.4, null]}, "b": {"300 K": [0.062, 0.61, 5.9, null], "600 K": [0.06, 0.6, 5.8, null], "900 K": [0.059, 0.58, 5.7, null]}, "c": {"300 K": [0.057, null, 5.5, null], "600 K": [0.056, 0.55, 5.3, null], "900 K": [0.054, 0.53, 5.2, null]}}, "fermi_level_above_the_conduction_band_bottom_eV": {"300 K": [-0.05, 0.01, 0.15, null], "600 K": [-0.17, -0.04, 0.14, null], "900 K": [-0.3, -0.12, 0.11, null]}, "conductivity_mass_in_electron_masses": {"300 K": [0.5, 0.5, 0.53, null], "600 K": [0.52, 0.52, 0.54, null], "900 K": [0.54, 0.54, 0.56, null]}, "seebeck_mass_in_electron_masses": {"300 K": [0.49, 0.49, 0.5, null], "600 K": [0.49, 0.5, 0.5, null], "900 K": [0.5, 0.5, 0.51, null]}, "highest_power_factor_over_relaxation_time_1e10_W_per_m_K2_s": {"300 K": 2.9, "600 K": 8.0, "900 K": 14}, "doping_at_that_power_factor_per_cm3": {"300 K": 3e+19, "600 K": 8e+19, "900 K": 1e+20}, "seebeck_coefficient_at_that_power_factor_microvolt_per_K": {"300 K": -129, "600 K": -135, "900 K": -139}, "gap_of_these_bands_eV": 5.91}, "ground_state": {"method": "r²SCAN", "program": "dft", "energy_above_hull_meV_per_atom": 0, "magnetic_order": "none"}, "notes_on_the_results": {"notes": ["The bands have a gap of 5.91 eV, against a gap of 5.91 eV without spin–orbit coupling.", "Within 0.3 eV of their bottom, the conduction bands have minima at Γ (one valley).", "The sums count the calculated bands' states within 1.2 eV of the band edges, with BoltzTraP2's limit on the Fermi function's argument (fd._FD_XMAX) set to 60. For the second set, our script finds the mean squared velocity at each energy in bins of 0.005 meV, on up to eight randomly shifted k-meshes.", "BoltzTraP2 interpolated the bands from 246 k-points that symmetry leaves distinct, and misses further points near the edges by about 1 meV. The crystal's lattice planes lie up to 10.0 Å apart, so each k-point near a band edge was put on a line of 12 across the zone, at right angles to those planes. As a check, the sums were repeated with lines of half as many, and with a Fourier series that is smoother from one line to the next, each time with other random shifts. That changes the given tables of Seebeck coefficients and conductivities by 5% or less, with a coefficient's size taken as at least 86 μV/K and at most 500. Any that it changes by over 5%, or doesn't give, is null, as is an axis's coefficient wherever its conductivity is. So is any mass or power factor that rests on one, or itself changes by over 10%, or whose best doping isn't settled.", "A Seebeck coefficient is also null where the Fermi level would lie over 0.5 eV beyond the gap, which wasn't calculated."]}, "run_times": {"this_property": ["r²SCAN+SOC single point with band energies, 3 runs (28 atoms, 24 k-points): from 34 s (bands at 29 k-points) to 70 s (bands at 57 k-points) on 16 vCPUs (Intel Xeon), summing to 2.4 min.", "r²SCAN+SOC single point with band energies (28 atoms, 24 k-points, bands at 170 k-points): 98 s on 16 vCPUs (Intel Xeon).", "BoltzTraP2, band interpolation and Boltzmann transport, 3 runs (28 atoms, 17 bands): from 17 s to 23 s (both of those: 246 irreducible k-points) on 4 vCPUs (AMD EPYC), summing to 59 s.", "BoltzTraP2, band interpolation and search for valleys (28 atoms, 17 bands, 82 irreducible k-points): 2 s on 4 vCPUs (Intel Xeon).", "Together these used 68 vCPU-minutes."]}}